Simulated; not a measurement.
{"formula": "(H3S)(BF4)", "space_group": "P-1", "property": "spin–orbit splittings at the band edges", "method": {"name": "r²SCAN with spin–orbit coupling", "program": "dft", "known_error": "In our tests on 11 semiconductors with no atom heavier than tellurium, r²SCAN's split-off energies were typically 5% under the measured ones (in Carrier and Wei, arXiv:cond-mat/0403409), while its gaps are usually too narrow, and its spin splittings have had only one test against measurement (Sakano et al., arXiv:1205.3005)."}, "notes": ["The bands, and so the gap, were made self-consistent with spin–orbit coupling, with no atom moved.", "The crystal has an inversion, which with time reversal keeps every level twofold, so no band's spins are split.", "Coordinates of k are in the reciprocal axes of the conventional cell.", "The remaining notes are on the crystal's structure and ground state.", "In a crystal of molecules, the gap in r²SCAN+rVV10 was typically 35 to 45% narrower than by G₀W₀ in our tests."], "values": {"r²SCAN_gap_without_the_coupling_eV": 7.62, "r²SCAN_gap_with_the_coupling_eV": 7.62, "valence_top_at": "near k = (0.07, 0.06, −0.34)", "conduction_bottom_at": "zone-boundary point k = (0, 0.5, 0)", "valence_spin_splitting_meV": 0, "valence_spin_splitting_coefficient_α_eV_Å": 0, "conduction_spin_splitting_meV": 0, "conduction_spin_splitting_coefficient_α_eV_Å": 0}, "structure": {"cell": {"a": 4.279, "b": 6.767, "c": 6.771, "alpha": 81.46, "beta": 83.48, "gamma": 84.69}, "sites": [["B", "2i", 0.0315, 0.2596, 0.2861], ["H", "2i", 0.15, 0.2079, 0.9074], ["H", "2i", 0.33, 0.1695, 0.623], ["H", "2i", 0.378, 0.4247, 0.7304], ["S", "2i", 0.429, 0.2247, 0.7909], ["F", "2i", 0.1078, 0.843, 0.8435], ["F", "2i", 0.1992, 0.4117, 0.1728], ["F", "2i", 0.2032, 0.657, 0.5812], ["F", "2i", 0.2354, 0.1226, 0.3967]], "relaxed_in": "r²SCAN+rVV10", "starting_structure": "a guess, made by putting other elements into another crystal's structure, and relaxing or resizing it with learned potentials"}, "ground_state": {"method": "r²SCAN+rVV10", "program": "dft", "energy_above_hull_meV_per_atom": 0, "magnetic_order": "none"}, "notes_on_the_results": {"notes": ["Without the coupling, neither edge is a threefold level that lies clear of the other bands, so no split-off energy is given.", "The remaining notes are on the crystal's structure and ground state.", "The crystal's relaxation began in space group P1 with 18 atoms in the primitive cell, and ended within 0.03 Å of the higher symmetry of space group P-1."]}, "run_times": {"this_property": ["r²SCAN single point (18 atoms, 54 k-points): 14 s on 4 vCPUs (Intel Xeon).", "r²SCAN single point (18 atoms, 216 k-points): 13 s on 16 vCPUs (Intel Xeon).", "r²SCAN single point with band energies, 3 runs (18 atoms, 54 k-points): from 7 s (bands at 30 k-points) to 23 s (bands at 178 k-points) on 16 vCPUs (Intel Xeon), summing to 40 s.", "r²SCAN+SOC single point with band energies (18 atoms, 54 k-points, with a search for the band edges over many further k-points): 18 s on 16 vCPUs (Intel Xeon).", "Together these used 20 vCPU-minutes."]}}